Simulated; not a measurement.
{"material": "Pb(001) on Ti-ended Ti₂AlN(0001) (211 MAX structure)", "family": "metal films on conducting carbides and nitrides", "design": {"metal": "Pb(001)", "substrate": "Ti2AlN(0001):Ti"}, "interface": "Pb(001) on Ti-ended Ti₂AlN(0001) (211 MAX structure)", "metal_structure": "fcc", "model": "A clean film on a clean face, at 0 K. It is strained to a common cell with at least six of its atoms to a layer, and never to a smaller one or a multiple of that, even where the two lattices match, so it usually meets the face at many different sites. The work of adhesion is the work to part them, or twice the metal's surface energy if that is less. The contact angle follows from it by the Young–Dupré equation.", "method": "r²SCAN+rVV10 with PAW at 450 eV, in the DFT code. The learned potential PET-MAD searched for the face's reconstruction and the film's placing, and DFT relaxed the lowest that it found, with the ceramic's lower half held and the film's outer layers rigid. There is no dipole correction. Each material's crystal and surface energy, and an insulator's band edges, were calculated once beforehand, and aren't among this design's timed runs.", "check_against_measurements": {"summary": "The work of adhesion was compared with published wetting, mostly read at second hand (Samsonov 1980, Xiao 1996, Nicholas 1998, Frage 2002, and others). Nearly all is of liquid drops, whose works were divided by 0.78, the median ratio of the liquids' measured tensions to the calculated surface energies. Only six pairs on these crystals were scored, too few for a verdict. Changes between Ag, Cu, Co and Ni on TiN were 0.89 J/m² off, against 1.68 for predicting none. The one change of substrate was 2.7 J/m² off, against a single doubtful angle for Co on ZrN, so the least change is supported only for a change of metal. On TiN and TiC, Ag, Cu, Co and Sn came out 0.5 to 1.2 J/m² too high. Pairs that reacted in the laboratory or were disputed were left out, though some are allowed here, such as Co on TiC. The angle was not scored, and the height is unchecked. Those six are all on the rock salt structure. Two that were found later, Cu on Mo₂C and Ag on Ti₂SnC, were missed by 0.1 and 0.2 J/m². The second was calculated to wet fully, so its value is just twice silver's surface energy. The other structures are unchecked, as are films of Sb, Bi and compounds.", "properties": {"work of adhesion": {"bar": "missed, with an error in a change of 1.30 J/m² where at most 0.45 was allowed, on 4 independent changes where 8 were needed", "least_change_taken_as_resolved": "1.5 J/m²"}}}, "warnings": ["This face's ending names its highest atoms, or an ionic crystal's highest cation, which needn't make up its whole outer plane."], "work_of_adhesion_J_per_m2": 0.93, "work_to_part_J_per_m2": 2.64, "work_to_part_before_sides_relax_J_per_m2": 2.92, "work_to_part_by_PET_MAD_J_per_m2": 2.44, "given_back_as_sides_relax_J_per_m2": {"film": 0.27, "ceramic": 0.01}, "contact_angle_degrees": 0, "metal_surface_energy_J_per_m2": 0.47, "ceramic_surface_energy_mean_of_both_faces_J_per_m2": 2.55, "first_layer_above_highest_ceramic_atom_angstrom": 2.43, "first_layer_to_nearest_ceramic_atom": {"Pb–Al": {"least_angstrom": 7.14, "mean_angstrom": 7.15, "film_atoms": 7, "film_atoms_near_the_least": 7, "near_means_within_angstrom": 0.35}, "Pb–Ti": {"least_angstrom": 2.81, "mean_angstrom": 2.85, "film_atoms": 7, "film_atoms_near_the_least": 7, "near_means_within_angstrom": 0.35}, "Pb–N": {"least_angstrom": 3.66, "mean_angstrom": 3.75, "film_atoms": 7, "film_atoms_near_the_least": 7, "near_means_within_angstrom": 0.35}}, "in_the_top_angstrom_of_a_cell_of_the_bare_face": "1 Ti", "area_angstrom2": 84.1, "film_principal_strains": [0.0387, -0.0576], "angle_as_laid_between_film_shortest_in_plane_bond_and_face_shortest_repeat_degrees": 12.2, "k_mesh": [5, 2, 1], "crystals": ["Ti₂AlN is indexed in P63/mmc, with a = 2.971 Å, c = 13.601 Å, as DFT relaxed it. It started from the Materials Project's entry mp-4978, which PET-MAD relaxed first."], "structure_relaxed_by_PET_MAD": {"cell_angstrom": [[-0.0, 5.146, 0.0], [-16.34, -2.573, 0.0], [0.0, 0.0, 32.717]], "elements": ["Al", "Al", "Al", "Al", "Al", "Al", "Al", "Al", "Al", "Al", "Al", "Ti", "Ti", "Ti", "Ti", "Ti", "Ti", "Ti", "Ti", "Ti", "Ti", "Ti", "N", "N", "N", "N", "N", "N", "N", "N", "N", "N", "N", "Ti", "Ti", "Ti", "Ti", "Ti", "Ti", "Ti", "Ti", "Ti", "Ti", "Ti", "Al", "Al", "Al", "Al", "Al", "Al", "Al", "Al", "Al", "Al", "Al", "Ti", "Ti", "Ti", "Ti", "Ti", "Ti", "Ti", "Ti", "Ti", "Ti", "Ti", "N", "N", "N", "N", "N", "N", "N", "N", "N", "N", "N", "Ti", "Ti", "Ti", "Ti", "Ti", "Ti", "Ti", "Ti", "Ti", "Ti", "Ti", "Pb", "Pb", "Pb", "Pb", "Pb", "Pb", "Pb", "Pb", "Pb", "Pb", "Pb", "Pb", "Pb", "Pb", "Pb", "Pb", "Pb", "Pb", "Pb", "Pb", "Pb", "Pb", "Pb", "Pb", "Pb", "Pb", "Pb", "Pb"], "positions_angstrom": [[-14.855, 1.715, 5.5], [-11.884, 1.715, 5.5], [-13.369, -0.858, 5.5], [-8.913, 1.715, 5.5], [-10.398, -0.858, 5.5], [-5.942, 1.715, 5.5], [-7.427, -0.858, 5.5], [-2.971, 1.715, 5.5], [-4.456, 4.288, 5.5], [0.0, 1.715, 5.5], [-1.485, 4.288, 5.5], [-13.369, 0.858, 7.725], [-10.398, 0.858, 7.725], [-11.884, -1.715, 7.725], [-7.427, 0.858, 7.725], [-8.913, 3.43, 7.725], [-4.456, 0.858, 7.725], [-5.942, 3.43, 7.725], [-1.485, 0.858, 7.725], [-2.971, 3.43, 7.725], [-14.855, -1.715, 7.725], [0.0, 3.43, 7.725], [-14.854, -0.0, 8.906], [-11.884, -0.0, 8.906], [-13.369, 2.573, 8.906], [-8.913, -0.0, 8.906], [-10.398, 2.573, 8.906], [-5.942, -0.0, 8.906], [-7.427, 2.573, 8.906], [-2.971, -0.0, 8.906], [-4.456, 2.573, 8.906], [0.0, 5.146, 8.906], [-1.485, 2.573, 8.906], [-14.855, 1.715, 10.068], [-11.884, 1.715, 10.068], [-13.369, -0.858, 10.068], [-8.913, 1.715, 10.068], [-10.398, -0.858, 10.068], [-5.942, 1.715, 10.068], [-7.427, -0.858, 10.068], [-2.971, 1.715, 10.068], [-4.456, 4.288, 10.068], [-0.0, 1.715, 10.068], [-1.486, 4.288, 10.068], [-13.372, 0.86, 12.297], [-10.394, 0.861, 12.297], [-11.883, -1.711, 12.296], [-7.428, 0.86, 12.297], [-8.91, 3.433, 12.297], [-4.458, 0.861, 12.296], [-5.945, 3.433, 12.297], [-1.482, 0.86, 12.297], [-2.968, 3.434, 12.296], [-14.857, -1.713, 12.297], [0.001, 3.433, 12.297], [-14.862, 1.718, 14.542], [-11.883, 1.715, 14.526], [-13.376, -0.86, 14.533], [-8.904, 1.718, 14.542], [-10.39, -0.859, 14.533], [-5.95, 1.712, 14.538], [-7.429, -0.849, 14.544], [-2.968, 1.714, 14.528], [-4.458, 4.287, 14.528], [0.004, 1.724, 14.544], [-1.475, 4.284, 14.538], [-14.86, 0.015, 15.71], [-11.884, -0.02, 15.661], [-13.373, 2.568, 15.68], [-8.907, 0.014, 15.71], [-10.394, 2.566, 15.679], [-5.947, 0.006, 15.7], [-7.428, 2.593, 15.714], [-2.968, -0.018, 15.665], [-4.459, 2.556, 15.666], [0.002, 5.165, 15.713], [-1.481, 2.577, 15.698], [-13.353, 0.848, 16.838], [-10.42, 0.847, 16.84], [-11.884, -1.74, 16.849], [-7.43, 0.876, 16.88], [-8.921, 3.438, 16.857], [-4.443, 0.837, 16.848], [-5.929, 3.429, 16.838], [-1.503, 0.854, 16.839], [-2.987, 3.408, 16.847], [-14.851, -1.706, 16.858], [-0.002, 3.448, 16.878], [-14.262, 1.948, 19.359], [-11.921, 4.68, 19.403], [-18.879, 2.068, 19.384], [-16.592, 4.442, 19.362], [-23.575, 1.863, 19.361], [-21.298, 4.63, 19.379], [-25.901, 4.534, 19.362], [-14.266, 3.91, 22.054], [-11.906, 1.374, 22.113], [-18.902, 3.929, 22.1], [-16.56, 1.33, 22.049], [-23.589, 3.902, 22.048], [-21.25, 1.353, 22.094], [-25.887, 1.338, 22.059], [-14.252, 1.375, 24.74], [-11.918, 3.948, 24.74], [-18.921, 1.375, 24.74], [-16.587, 3.948, 24.74], [-23.59, 1.375, 24.74], [-21.255, 3.948, 24.74], [-25.924, 3.948, 24.74], [-14.252, 3.948, 27.217], [-11.918, 1.375, 27.217], [-18.921, 3.948, 27.217], [-16.587, 1.375, 27.217], [-23.59, 3.948, 27.217], [-21.255, 1.375, 27.217], [-25.924, 1.375, 27.217]]}, "structure_relaxed_by_DFT": {"cell_angstrom": [[-0.0, 5.146, 0.0], [-16.34, -2.573, 0.0], [0.0, 0.0, 32.717]], "elements": ["Al", "Al", "Al", "Al", "Al", "Al", "Al", "Al", "Al", "Al", "Al", "Ti", "Ti", "Ti", "Ti", "Ti", "Ti", "Ti", "Ti", "Ti", "Ti", "Ti", "N", "N", "N", "N", "N", "N", "N", "N", "N", "N", "N", "Ti", "Ti", "Ti", "Ti", "Ti", "Ti", "Ti", "Ti", "Ti", "Ti", "Ti", "Al", "Al", "Al", "Al", "Al", "Al", "Al", "Al", "Al", "Al", "Al", "Ti", "Ti", "Ti", "Ti", "Ti", "Ti", "Ti", "Ti", "Ti", "Ti", "Ti", "N", "N", "N", "N", "N", "N", "N", "N", "N", "N", "N", "Ti", "Ti", "Ti", "Ti", "Ti", "Ti", "Ti", "Ti", "Ti", "Ti", "Ti", "Pb", "Pb", "Pb", "Pb", "Pb", "Pb", "Pb", "Pb", "Pb", "Pb", "Pb", "Pb", "Pb", "Pb", "Pb", "Pb", "Pb", "Pb", "Pb", "Pb", "Pb", "Pb", "Pb", "Pb", "Pb", "Pb", "Pb", "Pb"], "positions_angstrom": [[-14.855, 1.715, 5.5], [-11.884, 1.715, 5.5], [-13.369, -0.858, 5.5], [-8.913, 1.715, 5.5], [-10.398, -0.858, 5.5], [-5.942, 1.715, 5.5], [-7.427, -0.858, 5.5], [-2.971, 1.715, 5.5], [-4.456, 4.288, 5.5], [0.0, 1.715, 5.5], [-1.485, 4.288, 5.5], [-13.369, 0.858, 7.725], [-10.398, 0.858, 7.725], [-11.884, -1.715, 7.725], [-7.427, 0.858, 7.725], [-8.913, 3.43, 7.725], [-4.456, 0.858, 7.725], [-5.942, 3.43, 7.725], [-1.485, 0.858, 7.725], [-2.971, 3.43, 7.725], [-14.855, -1.715, 7.725], [0.0, 3.43, 7.725], [-14.854, -0.0, 8.906], [-11.884, -0.0, 8.906], [-13.369, 2.573, 8.906], [-8.913, -0.0, 8.906], [-10.398, 2.573, 8.906], [-5.942, -0.0, 8.906], [-7.427, 2.573, 8.906], [-2.971, -0.0, 8.906], [-4.456, 2.573, 8.906], [0.0, 5.146, 8.906], [-1.485, 2.573, 8.906], [-14.855, 1.715, 10.068], [-11.884, 1.715, 10.068], [-13.369, -0.858, 10.068], [-8.913, 1.715, 10.068], [-10.398, -0.858, 10.068], [-5.942, 1.715, 10.068], [-7.427, -0.858, 10.068], [-2.971, 1.715, 10.068], [-4.456, 4.288, 10.068], [0.0, 1.715, 10.068], [-1.486, 4.288, 10.068], [-13.373, 0.862, 12.297], [-10.395, 0.862, 12.297], [-11.884, -1.71, 12.297], [-7.428, 0.859, 12.297], [-8.909, 3.433, 12.297], [-4.458, 0.862, 12.297], [-5.946, 3.434, 12.297], [-1.481, 0.861, 12.297], [-2.969, 3.435, 12.297], [-14.858, -1.712, 12.297], [0.001, 3.432, 12.296], [-14.861, 1.724, 14.543], [-11.884, 1.723, 14.53], [-13.373, -0.852, 14.537], [-8.906, 1.723, 14.542], [-10.394, -0.853, 14.536], [-5.948, 1.719, 14.54], [-7.429, -0.845, 14.544], [-2.969, 1.721, 14.532], [-4.458, 4.294, 14.532], [0.003, 1.728, 14.544], [-1.479, 4.292, 14.54], [-14.859, 0.023, 15.717], [-11.884, -0.015, 15.683], [-13.373, 2.576, 15.693], [-8.908, 0.022, 15.717], [-10.394, 2.574, 15.693], [-5.946, 0.015, 15.709], [-7.429, 2.598, 15.718], [-2.968, -0.012, 15.684], [-4.459, 2.561, 15.684], [0.002, 5.171, 15.718], [-1.481, 2.587, 15.708], [-13.35, 0.856, 16.842], [-10.416, 0.854, 16.842], [-11.883, -1.743, 16.864], [-7.426, 0.887, 16.874], [-8.922, 3.45, 16.852], [-4.441, 0.838, 16.855], [-5.926, 3.439, 16.837], [-1.502, 0.865, 16.836], [-2.985, 3.41, 16.856], [-14.847, -1.694, 16.852], [-0.002, 3.46, 16.874], [-14.211, 1.991, 19.293], [-11.903, 4.775, 19.323], [-18.886, 2.129, 19.316], [-16.578, 4.417, 19.286], [-23.566, 1.832, 19.284], [-21.248, 4.696, 19.312], [-25.926, 4.572, 19.299], [-14.276, 3.666, 21.99], [-11.919, 1.15, 22.111], [-18.919, 3.707, 22.084], [-16.575, 1.07, 21.917], [-23.603, 3.64, 21.907], [-21.263, 1.128, 22.076], [-25.905, 1.101, 22.006], [-14.253, 1.419, 24.659], [-11.919, 3.992, 24.659], [-18.922, 1.419, 24.659], [-16.588, 3.992, 24.659], [-23.591, 1.419, 24.659], [-21.256, 3.992, 24.659], [-25.925, 3.992, 24.659], [-14.253, 3.992, 27.136], [-11.919, 1.419, 27.136], [-18.922, 3.992, 27.136], [-16.588, 1.419, 27.136], [-23.591, 3.992, 27.136], [-21.256, 1.419, 27.136], [-25.925, 1.419, 27.136]]}, "work_of_adhesion_is_capped": "The calculated work to part is larger than the metal's own work of cohesion, so the work of adhesion is the latter. The work to part is the interface's, and a margin of under about 0.1 J/m² doesn't settle which would break first.", "run_times": ["search of a film's placings with PET-MAD (116 atoms): 38 s on 16 vCPUs (AMD EPYC).", "r²SCAN+rVV10 relaxation of a slab, 5 runs (28 to 116 atoms): 75 to 546 s each on 16 vCPUs (AMD EPYC, Intel Xeon)."]}